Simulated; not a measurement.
{"material": "amorphous SiO₂/largely crystalline HfO₂ with an oxide layer of 75% Li and 25% Mo", "family": "dipole layers between amorphous silica and largely crystalline hafnia", "design": {"dopant": "Mo", "codopant": "Li", "share": 75}, "added_cations_1e14_per_cm2": {"Li": 5.44, "Mo": 1.81}, "method": "Learned potentials made this structure. NEP89 quenched the two films, and PET-MAD relaxed them, and then, with every mass set to 25 u, melted the middle of the stack at 5000 K, held it at 3200 K for 4.5 ps, cooled it to 1400 K in 9 ps and then to 100 K, and relaxed it. r²SCAN at 500 eV (PAW, Γ point, dipole correction) then relaxed it for up to 12 steps, towards 0.12 eV/Å. Atoms tagged 0 stayed where the potentials put them, and those tagged 2 moved as one body. The undoped stacks' and crystalline oxides' values were calculated beforehand in the DFT code, with the same PAW files. A threshold shift is the vacuum step of a blank, which is the same stack with a layer of HfO₂, less this stack's.", "check_against_measurements": "This method missed its check: for six elements, differences between mean shifts were 0.32 V off, where 0.25 was allowed and predicting no change gives 0.44. That supports a large change's direction, and not its size. The other quantities are unchecked. No measured shift was compared for Li. No measured shift was compared for Mo.", "limits": "There is no silicon channel, gate metal or fixed charge, and the layer was put at the interface by hand. The potentials have no explicit long-range electrostatics. PET-MAD's energies favour large dipoles more than r²SCAN's do, so it probably exaggerates differences between layers. The slab's free faces can set its gap. The melt's height is fixed by an assumed volume for each oxide, which the added thickness mostly repeats.", "note": "This is one small glass. Its step scatters from glass to glass by 0.6 to 1.2 V, depending on the layer, so only the mean of many is a prediction. A state's shares are as the DFT code divides it among the atoms, and another division would give other shares.", "zero_of_the_shifts": "The blank only adds HfO₂ to HfO₂, which should shift nothing, yet its vacuum step lies 0.26 ± 0.05 V from that of the stack with no layer, for an unknown cause. So the zero of these shifts is unsure by about that much, and those from the blank were mostly more negative than the measured ones.", "threshold_shift_of_all_cells_V": {"mean": -0.818, "standard_error": 0.082, "cells": 128, "mean_from_the_stack_with_no_layer": -0.553}, "r2SCAN": {"vacuum_step_hafnia_less_silica_eV": -0.299, "slab_gap_eV": 2.041, "highest_filled_state_shares": {"O": 0.93, "Si": 0.0, "Hf": 0.07, "Li": 0.0, "Mo": 0.0}, "lowest_empty_state_shares": {"O": 0.33, "Si": 0.0, "Hf": 0.04, "Li": 0.0, "Mo": 0.63}, "threshold_shift_V": -0.155, "largest_force_left_eV_per_angstrom": 0.12, "dopants": {"Li": {"effective_coordination_number": 3.83, "oxygen_bond_angstrom": 2.001, "share_of_its_oxygens_on_Si": 0.48, "share_of_its_oxygens_on_Hf": 0.71}, "Mo": {"effective_coordination_number": 4.11, "oxygen_bond_angstrom": 1.814, "share_of_its_oxygens_on_Si": 0.0, "share_of_its_oxygens_on_Hf": 0.78}}, "Si_O_Si_bridges": 45, "oxygens_on_one_Si": 6, "O_O_bonds": 0}, "structure_from_the_learned_potentials": {"cell_angstrom": [10.5, 10.5, 28.0], "elements": "O O Si Si Si O O O Si O O Si O O Si O Si O Si Si O O O O O Si O Si O O O O Si O Si Si O O Si O O O O Si O O O O O O Si O O Si O O O O O O Si O Si O Si Si O O O Si Si O O O O O O O Hf O O Hf O Hf O Hf Hf O Hf O Hf Hf O O Hf O O O Hf O O O O O O Hf O O Hf O O Hf O O Hf O Hf O Hf O Hf Hf Hf O Hf O Hf O O O Hf O O O O O O O O O Hf O O Hf Li Li O O O O Li Mo Li O O O O Li Li O Mo", "tags": "11100011100110011011101000011110000000100010011110101111001111101011100022111121112122111221121122212221122111211111211112212211121212112211111211111111111111111", "positions_angstrom": [[5.235, 9.733, 10.805], [9.471, 0.778, 10.567], [0.896, 6.544, 10.886], [5.177, 0.056, 6.75], [10.236, 8.836, 7.135], [8.065, 0.122, 8.449], [5.02, 5.335, 12.451], [1.744, 10.459, 10.528], [6.941, 2.889, 10.555], [1.141, 4.42, 7.529], [4.697, 5.555, 5.569], [1.462, 3.465, 11.532], [8.425, 3.146, 9.881], [2.021, 5.082, 5.164], [1.091, 3.98, 5.963], [1.563, 7.907, 11.468], [4.875, 9.457, 12.365], [6.965, 6.523, 6.712], [9.056, 10.026, 9.588], [4.892, 4.962, 9.386], [1.176, 6.418, 9.286], [5.476, 10.496, 8.312], [8.067, 6.774, 9.112], [4.266, 1.364, 6.35], [8.49, 2.088, 6.72], [3.159, 6.142, 5.695], [2.283, 10.496, 5.379], [5.21, 0.474, 9.795], [1.397, 5.096, 11.461], [2.399, 2.937, 12.706], [5.135, 6.411, 10.116], [9.384, 10.019, 6.34], [2.674, 8.983, 5.893], [4.204, 9.258, 6.47], [2.622, 1.268, 6.363], [8.585, 3.684, 6.376], [8.774, 4.814, 7.556], [2.877, 6.382, 7.282], [2.288, 1.204, 9.586], [6.706, 0.15, 6.143], [2.934, 7.616, 5.011], [1.292, 8.655, 6.724], [0.775, 10.026, 13.057], [8.154, 0.487, 6.871], [1.854, 2.555, 5.784], [8.402, 8.9, 10.573], [3.284, 4.75, 9.227], [5.574, 10.382, 13.458], [5.759, 3.935, 10.337], [9.471, 7.399, 6.943], [5.199, 4.667, 13.924], [7.084, 4.106, 5.785], [6.817, 8.841, 18.71], [9.144, 2.284, 11.111], [6.408, 1.443, 10.184], [5.202, 7.867, 12.531], [10.009, 3.853, 5.53], [5.543, 4.683, 7.933], [3.268, 9.617, 12.548], [9.798, 6.666, 11.146], [8.405, 7.27, 10.601], [6.478, 5.481, 14.529], [1.771, 9.491, 11.91], [2.164, 1.002, 7.922], [5.647, 6.588, 11.661], [2.068, 5.464, 8.345], [10.406, 2.923, 11.867], [3.864, 1.336, 9.894], [7.716, 2.499, 12.022], [8.352, 6.4, 7.575], [6.032, 5.204, 6.459], [10.206, 9.215, 8.716], [9.371, 3.253, 21.345], [1.865, 10.113, 20.726], [9.41, 9.892, 18.203], [2.103, 10.423, 17.157], [7.046, 6.389, 17.457], [3.478, 7.714, 19.292], [3.308, 8.514, 21.174], [4.446, 1.549, 15.891], [7.576, 4.231, 19.358], [0.789, 0.048, 15.275], [9.95, 8.597, 22.989], [6.019, 3.345, 20.408], [1.896, 1.518, 22.651], [3.077, 1.477, 20.988], [8.129, 8.652, 17.152], [5.03, 5.49, 20.157], [3.238, 2.846, 14.822], [4.125, 3.295, 21.14], [8.683, 1.334, 21.14], [0.668, 10.452, 18.964], [1.16, 8.523, 18.602], [6.807, 4.67, 21.885], [5.918, 10.369, 19.949], [10.491, 6.502, 14.519], [9.762, 6.947, 21.103], [7.209, 7.66, 22.916], [5.933, 6.534, 21.964], [7.165, 8.119, 15.465], [9.876, 10.088, 20.849], [1.501, 3.469, 20.851], [1.977, 8.565, 22.804], [6.852, 2.125, 21.579], [5.09, 3.068, 13.774], [0.622, 6.84, 22.564], [1.719, 6.729, 20.866], [4.394, 9.922, 18.324], [5.625, 7.073, 19.02], [2.154, 1.556, 19.168], [1.888, 4.944, 22.874], [3.694, 1.28, 17.66], [10.054, 1.798, 19.286], [0.007, 1.416, 16.737], [8.561, 1.27, 17.65], [4.876, 1.724, 19.354], [8.716, 5.157, 21.105], [9.692, 6.91, 17.375], [1.119, 3.309, 18.658], [1.666, 2.631, 10.104], [0.92, 6.567, 18.925], [3.02, 5.09, 21.165], [0.508, 3.302, 22.545], [8.261, 3.128, 16.821], [8.378, 8.456, 21.511], [9.892, 1.337, 22.832], [3.174, 8.516, 17.351], [9.987, 5.092, 19.345], [2.256, 5.005, 19.061], [7.376, 10.25, 21.508], [5.649, 6.933, 15.747], [9.912, 5.128, 22.886], [7.426, 1.146, 19.277], [5.393, 8.305, 20.727], [7.406, 6.818, 20.436], [1.222, 3.639, 14.936], [3.938, 6.68, 22.226], [4.304, 10.438, 21.412], [10.028, 1.583, 14.383], [7.558, 0.017, 16.512], [8.567, 4.904, 17.775], [2.297, 1.073, 14.611], [4.448, 8.599, 15.73], [0.684, 10.187, 22.438], [6.4, 9.866, 15.119], [3.147, 5.148, 17.039], [2.662, 3.069, 17.142], [9.842, 8.953, 15.753], [1.763, 6.615, 16.995], [7.297, 6.648, 11.637], [3.945, 10.377, 14.691], [10.111, 3.118, 15.393], [1.059, 1.482, 13.037], [4.016, 4.962, 15.035], [1.778, 8.592, 15.442], [4.492, 6.668, 17.373], [10.483, 4.124, 17.145], [8.242, 5.758, 13.789], [6.268, 1.669, 13.31], [9.082, 4.226, 14.572], [0.416, 7.431, 15.866]]}, "structure_after_r2SCAN": {"cell_angstrom": [10.5, 10.5, 28.0], "elements": "O O Si Si Si O O O Si O O Si O O Si O Si O Si Si O O O O O Si O Si O O O O Si O Si Si O O Si O O O O Si O O O O O O Si O O Si O O O O O O Si O Si O Si Si O O O Si Si O O O O O O O Hf O O Hf O Hf O Hf Hf O Hf O Hf Hf O O Hf O O O Hf O O O O O O Hf O O Hf O O Hf O O Hf O Hf O Hf O Hf Hf Hf O Hf O Hf O O O Hf O O O O O O O O O Hf O O Hf Li Li O O O O Li Mo Li O O O O Li Li O Mo", "tags": "11100011100110011011101000011110000000100010011110101111001111101011100022111121112122111221121122212221122111211111211112212211121212112211111211111111111111111", "positions_angstrom": [[5.081, 9.587, 10.684], [9.457, 0.753, 10.567], [0.834, 6.513, 10.833], [5.177, 0.056, 6.75], [10.236, 8.836, 7.135], [8.065, 0.122, 8.449], [4.849, 5.286, 12.258], [1.708, 10.435, 10.449], [6.878, 2.811, 10.548], [1.141, 4.42, 7.529], [4.697, 5.555, 5.569], [1.414, 3.454, 11.418], [8.33, 3.042, 9.798], [2.021, 5.082, 5.164], [1.091, 3.98, 5.963], [1.518, 7.87, 11.374], [4.771, 9.377, 12.262], [6.965, 6.523, 6.712], [9.042, 10.008, 9.587], [4.873, 4.934, 9.369], [1.125, 6.407, 9.237], [5.476, 10.496, 8.312], [8.03, 6.775, 9.096], [4.266, 1.364, 6.35], [8.49, 2.088, 6.72], [3.159, 6.142, 5.695], [2.283, 10.496, 5.379], [5.142, 0.42, 9.796], [1.363, 5.081, 11.397], [2.377, 2.863, 12.526], [5.141, 6.41, 10.015], [9.384, 10.019, 6.34], [2.674, 8.983, 5.893], [4.204, 9.258, 6.47], [2.622, 1.268, 6.363], [8.585, 3.684, 6.376], [8.774, 4.814, 7.556], [2.877, 6.382, 7.282], [2.262, 1.199, 9.561], [6.706, 0.15, 6.143], [2.934, 7.616, 5.011], [1.292, 8.655, 6.724], [0.631, 9.964, 12.873], [8.154, 0.487, 6.871], [1.854, 2.555, 5.784], [8.372, 8.884, 10.564], [3.263, 4.734, 9.224], [5.493, 10.343, 13.283], [5.72, 3.873, 10.295], [9.471, 7.399, 6.943], [5.069, 4.554, 13.695], [7.084, 4.106, 5.785], [6.657, 8.704, 18.365], [9.093, 2.265, 11.062], [6.339, 1.332, 10.314], [5.109, 7.795, 12.485], [10.009, 3.853, 5.53], [5.543, 4.683, 7.933], [3.171, 9.555, 12.485], [9.74, 6.623, 11.106], [8.355, 7.257, 10.587], [6.364, 5.358, 14.26], [1.698, 9.446, 11.799], [2.164, 1.002, 7.922], [5.578, 6.549, 11.58], [2.068, 5.464, 8.345], [10.36, 2.95, 11.758], [3.83, 1.332, 9.897], [7.7, 2.51, 12.0], [8.352, 6.4, 7.575], [6.032, 5.204, 6.459], [10.206, 9.215, 8.716], [9.189, 3.101, 20.984], [1.683, 9.962, 20.365], [9.236, 9.77, 17.858], [1.938, 10.277, 16.84], [6.852, 6.262, 17.116], [3.265, 7.564, 18.945], [3.125, 8.362, 20.814], [4.334, 1.391, 15.603], [7.376, 4.092, 18.976], [0.615, -0.055, 15.019], [9.767, 8.446, 22.628], [5.839, 3.205, 20.058], [1.713, 1.367, 22.29], [2.894, 1.326, 20.627], [7.982, 8.522, 16.814], [4.845, 5.355, 19.799], [3.104, 2.74, 14.608], [3.942, 3.144, 20.78], [8.5, 1.183, 20.779], [0.494, 10.299, 18.616], [0.944, 8.366, 18.23], [6.624, 4.518, 21.524], [5.746, 10.221, 19.608], [10.337, 6.422, 14.146], [9.58, 6.796, 20.743], [7.026, 7.509, 22.555], [5.751, 6.382, 21.603], [7.02, 7.991, 15.13], [9.694, 9.937, 20.488], [1.318, 3.318, 20.49], [1.794, 8.414, 22.444], [6.658, 1.971, 21.209], [4.989, 2.968, 13.553], [0.44, 6.688, 22.204], [1.537, 6.577, 20.505], [4.22, 9.762, 17.994], [5.455, 6.933, 18.668], [1.973, 1.415, 18.811], [1.706, 4.793, 22.513], [3.533, 1.12, 17.342], [9.868, 1.654, 18.963], [-0.111, 1.342, 16.476], [8.397, 1.151, 17.308], [4.699, 1.566, 19.016], [8.533, 5.005, 20.745], [9.494, 6.773, 16.993], [0.922, 3.144, 18.298], [1.597, 2.623, 9.992], [0.736, 6.408, 18.573], [2.837, 4.938, 20.804], [0.325, 3.15, 22.184], [8.09, 2.999, 16.464], [8.196, 8.305, 21.15], [9.709, 1.185, 22.472], [3.007, 8.375, 17.011], [9.786, 4.955, 18.983], [2.067, 4.846, 18.689], [7.193, 10.099, 21.148], [5.48, 6.839, 15.409], [9.73, 4.976, 22.525], [7.244, 1.007, 18.918], [5.21, 8.153, 20.366], [7.226, 6.674, 20.077], [1.07, 3.543, 14.615], [3.755, 6.529, 21.865], [4.121, 10.286, 21.052], [9.838, 1.476, 14.127], [7.416, -0.104, 16.17], [8.364, 4.778, 17.408], [2.123, 1.0, 14.386], [4.294, 8.524, 15.412], [0.501, 10.035, 22.078], [6.22, 9.724, 14.891], [2.994, 5.03, 16.736], [2.53, 2.932, 16.788], [9.695, 8.841, 15.433], [1.573, 6.449, 16.634], [7.234, 6.622, 11.606], [3.787, 10.312, 14.452], [9.953, 3.051, 15.075], [0.958, 1.429, 12.848], [3.886, 4.874, 14.79], [1.632, 8.461, 15.109], [4.308, 6.571, 17.02], [10.31, 4.006, 16.805], [8.128, 5.748, 13.545], [6.229, 1.591, 13.304], [8.942, 4.179, 14.261], [0.268, 7.311, 15.524]]}, "run_times": ["melt and quench of 2 cells with the learned potential PET-MAD, 64 runs (161 atoms): 2,026 to 5,312 s each on 4 vCPUs (AMD EPYC, Intel Xeon).", "r²SCAN relaxation, 128 runs (161 atoms): 101 to 1,311 s each on 16 vCPUs (AMD EPYC, Intel Xeon).", "HSE06 single point, 4 runs (161 atoms): 416 to 1,036 s each on 16 vCPUs (AMD EPYC, Intel Xeon)."]}